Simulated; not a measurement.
{"material": "amorphous SiO₂/largely crystalline HfO₂ with an oxide layer of In, at 10.9×10¹⁴ cations/cm²", "family": "thinner and thicker dipole layers between amorphous silica and largely crystalline hafnia", "design": {"dopant": "In", "codopant": null, "share": 50, "cations": 12}, "added_cations_1e14_per_cm2": {"In": 10.88}, "method": "Learned potentials made this structure. NEP89 quenched the two films, and PET-MAD relaxed them, and then, with every mass set to 25 u, melted the middle of the stack at 5000 K, held it at 3200 K for 4.5 ps, cooled it to 1400 K in 9 ps and then to 100 K, and relaxed it. r²SCAN at 500 eV (PAW, Γ point, dipole correction) then relaxed it for up to 12 steps, towards 0.12 eV/Å. Atoms tagged 0 stayed where the potentials put them, and those tagged 2 moved as one body. The undoped stacks' and crystalline oxides' values were calculated beforehand in the DFT code, with the same PAW files. A threshold shift is the vacuum step of a blank, which is the same stack with a layer of HfO₂, less this stack's. The blank's layer has as many cations as this one. What HSE06 adds to the blank is taken from a blank with eight. No cell was tested for whether bonds still join the silica to the hafnia.", "check_against_measurements": "At this dose the method failed its check. With La, Al and Y, mean shifts from the blank were 0.37 V off, where predicting no shift gives 0.29, though the three came out in the measured order. From the stack with no layer, which wasn't the check's zero, they were 0.20 V off. The measured values were interpolated or scaled from other doses, and the other elements and quantities are unchecked at this one. No measured shift was compared for In.", "limits": "There is no silicon channel, gate metal or fixed charge, and the layer was put at the interface by hand. The potentials have no explicit long-range electrostatics. PET-MAD's energies favour large dipoles more than r²SCAN's do, so it probably exaggerates differences between layers. The slab's free faces can set its gap. The melt's height is fixed by an assumed volume for each oxide, which the added thickness mostly repeats.", "note": "This is one small glass. Its step scatters from glass to glass by 0.6 to 1.2 V, depending on the layer, so only the mean of many is a prediction. A state's shares are as the DFT code divides it among the atoms, and another division would give other shares.", "zero_of_the_shifts": "The blank only adds HfO₂ to HfO₂, which should shift nothing, yet its vacuum step lies 0.41 ± 0.05 V from that of the stack with no layer, for an unknown cause. So the zero of these shifts is unsure by about that much, and those from the blank were mostly more negative than the measured ones. This layer's mean shift is negative from the blank and positive from the stack with no layer, so the calculation doesn't show which way it moves a threshold.", "threshold_shift_of_all_cells_V": {"mean": -0.212, "standard_error": 0.07, "cells": 126, "mean_from_the_stack_with_no_layer": 0.197}, "r2SCAN": {"vacuum_step_hafnia_less_silica_eV": -2.039, "slab_gap_eV": 2.71, "highest_filled_state_shares": {"O": 0.95, "Si": 0.01, "Hf": 0.01, "In": 0.04}, "lowest_empty_state_shares": {"O": 0.55, "Si": 0.01, "Hf": 0.08, "In": 0.36}, "threshold_shift_V": 1.945, "largest_force_left_eV_per_angstrom": 0.111, "dopants": {"In": {"effective_coordination_number": 4.79, "oxygen_bond_angstrom": 2.144, "share_of_its_oxygens_on_Si": 0.18, "share_of_its_oxygens_on_Hf": 0.74}}, "Si_O_Si_bridges": 44, "oxygens_on_one_Si": 8, "O_O_bonds": 0}, "HSE06_on_that_structure": {"vacuum_step_hafnia_less_silica_eV": -2.176, "slab_gap_eV": 3.706}, "structure_from_the_learned_potentials": {"cell_angstrom": [10.5, 10.5, 30.0], "elements": "O O O O Si O O Si O O O Si O O Si O O Si O O O O O O O O O O Si O Si O Si O O Si O Si O O O O Si O Si O O Si O O Si Si Si O O Si O O O O O Si Si O Si Si O Si Si Si O O O O O O O O O O O Hf Hf O Hf Hf O O O O O O O O O O O O O Hf O Hf O Hf O O O Hf O O O O Hf O O O O O Hf O Hf O Hf Hf Hf Hf Hf Hf Hf Hf O O O Hf Hf O O Hf O O O Hf O Hf O O In In O In In O O In O In O In O O O O O In O In O O O In O O In In", "tags": "101111010100111100110011010010011000100010010101010101110000000101001001112111112221212111222121222222121211122211112212112111112122122222221112111111111111111111111111111111", "positions_angstrom": [[1.334, 2.227, 9.536], [8.316, 8.392, 5.441], [2.561, 5.545, 13.442], [1.152, 9.531, 12.636], [1.634, 2.419, 11.099], [6.81, 4.353, 10.505], [6.318, 6.711, 5.262], [1.277, 4.83, 12.763], [1.421, 1.264, 5.516], [5.325, 1.189, 10.36], [6.534, 1.057, 5.941], [5.37, 5.598, 5.954], [3.298, 9.94, 9.914], [4.426, 5.225, 9.665], [8.183, 9.11, 11.522], [7.818, 2.904, 12.57], [9.181, 1.003, 5.582], [1.27, 0.757, 8.813], [6.803, 9.203, 12.293], [4.743, 3.524, 11.695], [0.269, 9.429, 5.717], [5.67, 9.144, 5.749], [9.023, 7.818, 12.092], [3.223, 7.416, 9.131], [2.613, 5.385, 7.557], [5.571, 5.996, 12.088], [7.86, 4.992, 8.118], [8.038, 2.604, 7.299], [5.346, 4.87, 10.985], [3.978, 0.631, 5.717], [2.709, 4.539, 6.173], [9.45, 6.294, 9.94], [3.81, 8.405, 10.281], [3.137, 3.019, 6.47], [5.168, 0.045, 8.014], [8.206, 8.943, 8.341], [0.717, 10.267, 10.024], [0.126, 0.5, 6.1], [1.202, 4.577, 5.581], [2.591, 0.856, 7.886], [1.639, 3.99, 11.44], [9.595, 8.329, 7.762], [6.825, 8.054, 6.024], [5.372, 8.858, 9.993], [2.78, 1.459, 6.385], [3.011, 1.699, 11.486], [8.992, 4.563, 5.779], [9.525, 6.419, 11.543], [10.44, 6.802, 5.788], [5.059, 1.164, 12.967], [10.389, 5.257, 6.261], [0.306, 0.003, 11.612], [3.793, 6.082, 8.398], [9.206, 10.326, 11.863], [9.2, 3.762, 10.133], [4.595, 1.922, 11.627], [3.939, 5.173, 5.285], [8.042, 10.459, 7.776], [7.034, 8.044, 7.652], [0.086, 0.824, 7.712], [4.993, 6.322, 7.354], [9.786, 8.22, 6.147], [7.77, 4.099, 6.769], [8.124, 8.96, 9.921], [9.235, 4.966, 8.988], [4.861, 10.37, 9.556], [6.305, 4.276, 6.11], [5.329, 0.082, 6.391], [8.104, 3.946, 11.385], [7.97, 1.132, 6.664], [10.423, 5.112, 7.896], [3.646, 7.976, 11.813], [8.059, 5.274, 18.596], [4.19, 4.881, 17.459], [5.796, 7.074, 24.684], [2.161, 4.006, 15.808], [4.781, 7.251, 20.994], [7.183, 3.433, 20.892], [9.24, 3.147, 16.023], [2.604, 3.455, 21.176], [8.559, 1.822, 22.921], [1.839, 8.819, 24.31], [4.425, 0.071, 23.211], [10.028, 8.475, 15.406], [9.672, 3.573, 23.21], [9.156, 8.715, 20.26], [5.837, 5.317, 22.728], [4.335, 8.689, 18.902], [8.946, 0.01, 17.173], [2.193, 8.24, 15.052], [8.238, 7.069, 24.736], [2.986, 0.07, 24.734], [3.31, 5.321, 22.922], [1.42, 9.9, 16.906], [0.545, 7.072, 24.682], [9.855, 3.61, 21.117], [5.796, 3.57, 24.685], [0.588, 8.819, 22.725], [2.987, 3.57, 24.738], [1.838, 5.32, 24.31], [8.238, 0.07, 24.734], [7.091, 8.819, 24.311], [3.791, 2.276, 19.158], [1.839, 1.818, 24.31], [2.385, 6.189, 20.116], [0.587, 5.321, 22.724], [5.614, 5.05, 19.579], [5.424, 9.045, 20.456], [7.286, 8.693, 19.852], [3.309, 1.822, 22.921], [8.561, 8.82, 22.921], [8.558, 5.321, 22.92], [6.321, 5.207, 17.463], [6.903, 1.25, 19.622], [9.209, 6.864, 21.043], [1.256, 0.761, 19.798], [8.237, 3.572, 24.738], [5.837, 1.812, 22.728], [4.016, 6.634, 19.086], [0.586, 1.811, 22.726], [0.707, 2.619, 15.182], [9.308, 0.091, 21.037], [7.089, 1.818, 24.312], [2.741, 1.504, 20.726], [4.646, 1.35, 14.834], [0.885, 7.912, 16.976], [1.237, 4.762, 20.761], [8.62, 1.994, 20.572], [4.424, 3.572, 23.214], [5.734, 2.857, 19.535], [2.987, 7.07, 24.735], [5.837, 8.818, 22.728], [10.261, 0.856, 14.716], [9.675, 0.071, 23.209], [7.09, 5.32, 24.312], [3.309, 8.82, 22.921], [0.546, 3.572, 24.68], [4.424, 7.072, 23.211], [5.797, 0.071, 24.684], [0.546, 0.071, 24.682], [1.085, 2.07, 17.154], [0.267, 0.486, 18.08], [8.649, 5.262, 12.233], [9.675, 7.071, 23.209], [2.576, 1.482, 14.721], [5.654, 7.024, 17.539], [9.729, 4.346, 17.727], [2.125, 7.624, 13.093], [4.259, 0.175, 21.094], [1.476, 10.164, 14.742], [7.835, 1.691, 17.253], [0.962, 4.279, 18.835], [10.376, 8.723, 18.686], [2.598, 3.502, 17.768], [4.663, 6.921, 14.802], [8.55, 10.067, 15.077], [5.2, 3.356, 14.995], [8.638, 6.894, 15.542], [0.555, 6.251, 12.183], [0.358, 3.981, 13.741], [7.323, 8.304, 14.832], [0.55, 1.575, 11.968], [6.369, 3.082, 17.694], [7.424, 3.333, 14.545], [10.188, 6.204, 16.781], [5.874, 7.651, 13.258], [2.696, 7.215, 17.484], [4.643, 10.127, 15.732], [7.08, 1.295, 15.269], [4.279, 8.266, 16.427], [7.357, 5.206, 15.656], [9.338, 2.232, 18.724], [3.851, 5.007, 15.103], [7.537, 5.47, 20.702]]}, "structure_after_r2SCAN": {"cell_angstrom": [10.5, 10.5, 30.0], "elements": "O O O O Si O O Si O O O Si O O Si O O Si O O O O O O O O O O Si O Si O Si O O Si O Si O O O O Si O Si O O Si O O Si Si Si O O Si O O O O O Si Si O Si Si O Si Si Si O O O O O O O O O O O Hf Hf O Hf Hf O O O O O O O O O O O O O Hf O Hf O Hf O O O Hf O O O O Hf O O O O O Hf O Hf O Hf Hf Hf Hf Hf Hf Hf Hf O O O Hf Hf O O Hf O O O Hf O Hf O O In In O In In O O In O In O In O O O O O In O In O O O In O O In In", "tags": "101111010100111100110011010010011000100010010101010101110000000101001001112111112221212111222121222222121211122211112212112111112122122222221112111111111111111111111111111111", "positions_angstrom": [[1.245, 2.258, 9.457], [8.316, 8.392, 5.441], [2.49, 5.605, 13.251], [1.124, 9.577, 12.569], [1.572, 2.499, 10.997], [6.794, 4.38, 10.465], [6.318, 6.711, 5.262], [1.18, 4.934, 12.589], [1.421, 1.264, 5.516], [5.332, 1.247, 10.325], [6.534, 1.057, 5.941], [5.37, 5.598, 5.954], [3.312, 9.977, 9.918], [4.4, 5.209, 9.652], [8.13, 9.187, 11.503], [7.767, 2.925, 12.534], [9.181, 1.003, 5.582], [1.27, 0.757, 8.813], [6.748, 9.374, 12.249], [4.767, 3.573, 11.714], [0.269, 9.429, 5.717], [5.67, 9.144, 5.749], [8.869, 7.85, 12.11], [3.244, 7.428, 9.138], [2.613, 5.385, 7.557], [5.576, 6.076, 12.016], [7.86, 4.992, 8.118], [8.038, 2.604, 7.299], [5.342, 4.908, 10.96], [3.978, 0.631, 5.717], [2.709, 4.539, 6.173], [9.367, 6.329, 9.909], [3.83, 8.445, 10.256], [3.137, 3.019, 6.47], [5.168, 0.045, 8.014], [8.206, 8.943, 8.341], [0.724, 10.264, 10.004], [0.126, 0.5, 6.1], [1.202, 4.577, 5.581], [2.591, 0.856, 7.886], [1.55, 4.078, 11.284], [9.595, 8.329, 7.762], [6.825, 8.054, 6.024], [5.39, 8.893, 9.985], [2.78, 1.459, 6.385], [2.982, 1.828, 11.326], [8.992, 4.563, 5.779], [9.418, 6.484, 11.506], [10.44, 6.802, 5.788], [4.902, 1.168, 12.9], [10.389, 5.257, 6.261], [0.282, 0.054, 11.56], [3.793, 6.082, 8.398], [9.19, 10.373, 11.814], [9.202, 3.783, 10.148], [4.556, 1.986, 11.56], [3.939, 5.173, 5.285], [8.042, 10.459, 7.776], [7.034, 8.044, 7.652], [0.086, 0.824, 7.712], [4.993, 6.322, 7.354], [9.786, 8.22, 6.147], [7.77, 4.099, 6.769], [8.118, 8.974, 9.916], [9.235, 4.966, 8.988], [4.873, 10.408, 9.554], [6.305, 4.276, 6.11], [5.329, 0.082, 6.391], [8.073, 3.974, 11.365], [7.97, 1.132, 6.664], [10.423, 5.112, 7.896], [3.676, 8.073, 11.813], [7.813, 5.469, 18.412], [3.96, 5.043, 17.26], [5.55, 7.275, 24.446], [1.956, 4.124, 15.588], [4.566, 7.43, 20.776], [6.918, 3.609, 20.671], [9.018, 3.281, 15.804], [2.369, 3.653, 20.928], [8.312, 2.023, 22.683], [1.592, 9.02, 24.072], [4.178, 0.272, 22.973], [9.818, 8.618, 15.234], [9.426, 3.774, 22.973], [8.88, 8.912, 20.043], [5.59, 5.518, 22.49], [4.046, 8.867, 18.708], [8.705, 0.134, 17.049], [1.992, 8.345, 14.988], [7.992, 7.27, 24.498], [2.74, 0.271, 24.496], [3.063, 5.522, 22.684], [1.184, 10.028, 16.766], [0.299, 7.273, 24.444], [9.59, 3.817, 20.881], [5.55, 3.771, 24.448], [0.342, 9.02, 22.487], [2.74, 3.771, 24.5], [1.592, 5.521, 24.072], [7.991, 0.271, 24.496], [6.844, 9.02, 24.073], [3.535, 2.44, 18.922], [1.592, 2.019, 24.072], [2.136, 6.388, 19.958], [0.34, 5.522, 22.486], [5.34, 5.214, 19.382], [5.162, 9.237, 20.224], [7.019, 8.906, 19.605], [3.063, 2.023, 22.684], [8.314, 9.021, 22.683], [8.312, 5.522, 22.682], [6.105, 5.41, 17.261], [6.661, 1.456, 19.335], [8.944, 7.065, 20.825], [1.008, 0.943, 19.604], [7.991, 3.773, 24.5], [5.59, 2.013, 22.49], [3.759, 6.807, 18.893], [0.34, 2.012, 22.488], [0.474, 2.734, 14.978], [9.041, 0.296, 20.799], [6.843, 2.019, 24.074], [2.497, 1.692, 20.497], [4.413, 1.469, 14.728], [0.626, 8.034, 16.833], [0.986, 4.954, 20.525], [8.365, 2.2, 20.35], [4.177, 3.772, 22.976], [5.458, 3.073, 19.311], [2.74, 7.271, 24.498], [5.591, 9.019, 22.49], [10.044, 0.956, 14.58], [9.428, 0.272, 22.971], [6.843, 5.521, 24.074], [3.063, 9.021, 22.683], [0.3, 3.773, 24.442], [4.178, 7.273, 22.973], [5.55, 0.272, 24.446], [0.299, 0.272, 24.444], [0.85, 2.221, 16.966], [0.028, 0.649, 17.882], [8.581, 5.309, 12.211], [9.428, 7.272, 22.971], [2.356, 1.601, 14.564], [5.389, 7.202, 17.365], [9.456, 4.476, 17.508], [2.121, 7.692, 13.057], [4.026, 0.38, 20.859], [1.268, 10.273, 14.631], [7.503, 1.76, 17.169], [0.713, 4.483, 18.609], [10.139, 8.86, 18.519], [2.346, 3.674, 17.554], [4.389, 7.089, 14.594], [8.315, 10.199, 14.949], [5.0, 3.464, 14.845], [8.438, 7.025, 15.289], [0.472, 6.37, 12.079], [0.231, 4.088, 13.533], [7.078, 8.446, 14.743], [0.538, 1.628, 11.906], [6.129, 3.302, 17.494], [7.215, 3.425, 14.452], [9.934, 6.342, 16.595], [5.702, 7.809, 13.109], [2.424, 7.326, 17.35], [4.382, 10.291, 15.68], [6.815, 1.395, 15.189], [3.996, 8.404, 16.256], [7.123, 5.372, 15.468], [9.086, 2.433, 18.51], [3.689, 5.124, 14.954], [7.268, 5.66, 20.498]]}, "run_times": ["melt and quench of 2 cells with the learned potential PET-MAD, 64 runs (174 atoms): 3,226 to 5,689 s each on 4 vCPUs (AMD EPYC, Intel Xeon).", "r²SCAN relaxation, 127 runs (174 atoms): 132 to 1,174 s each on 16 vCPUs (AMD EPYC, Intel Xeon).", "HSE06 single point, 4 runs (174 atoms): 539 to 1,012 s each on 16 vCPUs (AMD EPYC, Intel Xeon)."]}